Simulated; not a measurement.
{"formula": "CuPtF6", "space_group": "P-1", "property": "electric field gradients and quadrupole couplings", "method": {"name": "r²SCAN", "program": "dft", "known_error": "In our tests on 74 crystals, none a known magnet or with a U, 83 quadrupole couplings lay typically 10% from the measured ones, but small ones can be far off, and in four salts with nearly degenerate d orbitals Fe's Mössbauer splittings were mostly 1.6 to 3 times too large."}, "notes": ["The gradients are for atoms at rest. Vzz is the tensor's principal value of largest size. A coupling is the size of eQVzz/h, for the isotope's tabulated quadrupole moment Q (Stone, IAEA, INDC(NDS)-0833, 2021). A site's number counts its element's sites in the structure's order.", "Spin–orbit coupling is left out, which can move the gradients at and beside Pt. In our tests it moved some heavy elements' by next to nothing, and Bi's in Bi₂Se₃ by over half.", "The gradients are those of the magnetic state, whose order, uneven filling of the orbitals or slight distortion can give a site a gradient or an asymmetry that the structure's symmetry forbids. Where it makes a site's atoms differ, the largest is given. An NQR line leaves out the hyperfine field of that order, which would split it.", "The remaining notes are on the crystal's structure and ground state.", "r²SCAN can choose the wrong magnetic order, or give one to a crystal that really has none."], "caution": "The crystal's structure or ground state is in some doubt; see the notes after the results.", "structure": {"cell": {"a": 4.918, "b": 4.906, "c": 9.628, "alpha": 75.81, "beta": 75.64, "gamma": 60.55}, "sites": [["Cu", "1a", 0, 0, 0], ["Cu", "1h", 0.5, 0.5, 0.5], ["Pt", "2i", 0.2242, 0.282, 0.2501], ["F", "2i", 0.0481, 0.3482, 0.8755], ["F", "2i", 0.147, 0.7527, 0.6261], ["F", "2i", 0.2015, 0.5519, 0.3749], ["F", "2i", 0.2561, 0.0017, 0.1266], ["F", "2i", 0.411, 0.6934, 0.8706], ["F", "2i", 0.4924, 0.9183, 0.3714]], "relaxed_in": "r²SCAN", "starting_structure": "a measured one from the Crystallography Open Database"}, "values": {"sites": {"Cu1": {"Vzz_1e21_V_per_m2": -23.4, "asymmetry": 0.73, "Vzz_axis": "towards a neighbouring F", "isotope": "63Cu", "quadrupole_coupling_size_MHz": 125, "highest_NQR_line_MHz": 67.7}, "Cu2": {"Vzz_1e21_V_per_m2": 23.9, "asymmetry": 0.67, "Vzz_axis": "towards a neighbouring F", "isotope": "63Cu", "quadrupole_coupling_size_MHz": 127, "highest_NQR_line_MHz": 68.2}, "Pt": {"Vzz_1e21_V_per_m2": null}, "F1": {"Vzz_1e21_V_per_m2": 20.4, "asymmetry": 0.41}, "F2": {"Vzz_1e21_V_per_m2": 20.6, "asymmetry": 0.41}, "F3": {"Vzz_1e21_V_per_m2": 22.3, "asymmetry": 0.31}, "F4": {"Vzz_1e21_V_per_m2": 22.4, "asymmetry": 0.28}, "F5": {"Vzz_1e21_V_per_m2": 25.1, "asymmetry": 0.14}, "F6": {"Vzz_1e21_V_per_m2": 25.0, "asymmetry": 0.13}}}, "ground_state": {"method": "r²SCAN", "program": "dft", "energy_above_hull_meV_per_atom": 0, "magnetic_order": "ferromagnetic", "kind_of_order_is_decided_in_this_method": false}, "notes_on_the_results": {"notes": ["In 10²¹ V/m², Vzz comes out as +1.09 (asymmetry 0.17) at Pt. That isn't given as a value, since it's what is left of large parts that cancel, on which our codes have disagreed.", "By Löwdin's projections, Cu1's d orbitals hold 9.14 electrons, and dxy + dx²−y² − (dxz + dyz)/2 − dz² is −0.67, with z along the axis of Vzz; Cu2's d orbitals hold 9.14 electrons, and dxy + dx²−y² − (dxz + dyz)/2 − dz² is +0.66, with z along the axis of Vzz. These counts move charge from anions to cations, so they compare only between sites with like neighbours, and to about 0.03 electron. A positive imbalance makes Vzz more positive, but uneven p orbitals, which aren't counted, often outweigh it.", "The remaining notes are on the crystal's structure and ground state.", "The magnetic order is undecided, since the lowest states are too close to rank with confidence.", "Without a U, the gap in r²SCAN of a compound with moments on an open d shell can be several times too narrow."]}, "run_times": {"this_property": ["r²SCAN single point with electric field gradients (16 atoms, 224 k-points, spin-polarised): 45 s on 16 vCPUs (Intel Xeon).", "r²SCAN single point (16 atoms, 224 k-points, spin-polarised): 24 s on 16 vCPUs (AMD EPYC).", "Together these used 18 vCPU-minutes."]}}